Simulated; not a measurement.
{"formula": "Cu2Mg11O13", "space_group": "C2/m", "property": "phonon spectrum", "method": {"name": "harmonic phonons by finite displacements in r²SCAN", "program": "The DFT code for the forces and phonopy 4.13 for the interpolation, with our own scripts for the force constants and sums", "known_error": "In our tests of r²SCAN on magnetic insulators, mostly with a U, the highest optical frequency at Γ, without any longitudinal shift, was typically 1% from the measured one and at worst 35% (17 crystals), and the entropy, which lacks the spins' part, up to 22% too low (4)."}, "notes": ["The force constants are from frozen waves at 8 distinct wavevectors, on a superlattice that is at least 8 Å across.", "In its magnetic state the force constants repeat in a cell 2 times the primitive one, in which modes are counted.", "The LO–TO splitting is from Born charges and ε∞ found by perturbation theory with PBEsol+U, on the crystal as relaxed in PBEsol+U, with a U of 7 eV on Cu, so the longitudinal modes and the highest frequency are less sure than the rest.", "The modes are counted in a larger cell than the crystal's primitive one, and each wave holds several of the crystal's own. So Γ, the zone's boundary and a wave that doubles the cell are here the larger cell's, and no frequency counts as the crystal's value at one of those.", "On a superlattice under 10 Å across the displacements may be off by 5% or more, since it has few of the long waves on which they rest.", "The sums over the modes are given whether or not the crystal survives to each temperature, and leave out anharmonicity, thermal expansion and the spins' part.", "An instability between the calculated wavevectors could be missed, as could a weak one to a uniform strain.", "The Debye temperature is that of a Debye spectrum with the same mean frequency, and can lie far from the usual one, which rests on the sound waves.", "Wavevectors q are in the reciprocal axes of the conventional cell.", "The remaining notes are on the crystal's structure and ground state.", "r²SCAN can choose the wrong magnetic order, or give one to a crystal that really has none."], "caution": "The crystal's structure or ground state is in some doubt; see the notes after the results.", "structure": {"cell": {"a": 38.923, "b": 4.165, "c": 3.002, "beta": 91.58}, "sites": [["Cu", "4i", 0.1537, 0, 0.1348], ["Mg", "2a", 0, 0, 0], ["Mg", "4i", 0.0764, 0, 0.0252], ["Mg", "4i", 0.231, 0, 0.2443], ["Mg", "4i", 0.3076, 0, 0.3008], ["Mg", "4i", 0.385, 0, 0.4298], ["Mg", "4i", 0.4617, 0, 0.4871], ["O", "2b", 0, 0.5, 0], ["O", "4i", 0.0382, 0, 0.5135], ["O", "4i", 0.1137, 0, 0.5236], ["O", "4i", 0.1937, 0, 0.7457], ["O", "4i", 0.2692, 0, 0.7585], ["O", "4i", 0.3463, 0, 0.8651], ["O", "4i", 0.4234, 0, 0.9716]], "relaxed_in": "r²SCAN", "starting_structure": "a calculated one from the Materials Project"}, "values": {"has_imaginary_modes": false, "highest_frequency_cm-1": 701, "dispersion_in_the_larger_cell_cm-1": {"(ζ, 0, 0)": {"ζ = 0": [0, 0, 0, 78, 79, 97, 101, 136, 138, 149, 154, 157, 157, 169, 170, 184, 190, "…", 652, 652, 679, 684, 694], "ζ = 1/2*": [20, 25, 38, 59, 74, 96, 112, 122, 130, 151, 157, 157, 167, 169, 170, "…", 641, 661, 680, 685, 699], "ζ = 1": [40, 40, 50, 50, 74, 77, 111, 118, 141, 150, 154, 157, 157, 169, 170, "…", 636, 664, 679, 692, 701]}, "(0, ζ, 0)": {"ζ = 0": [0, 0, 0, 78, 79, 97, 101, 136, 136, 149, 154, 157, 157, 169, 170, 184, 190, 191, "…", 626, 652, 653, 684, 692], "ζ = 1/2*": [132, 132, 160, 160, 187, 188, 190, 193, 193, 195, 200, 200, 206, 210, 214, 214, "…", 627, 632, 639, 641, 644], "ζ = 1": [40, 40, 50, 50, 74, 77, 111, 118, 141, 150, 154, 157, 157, 169, 170, "…", 636, 664, 679, 692, 701]}, "(0, 0, ζ)": {"ζ = 0": [0, 0, 0, 78, 79, 97, 101, 136, 137, 149, 154, 157, 157, 169, 170, 184, 190, "…", 642, 652, 670, 684, 694], "ζ = 1/8*": [64, 78, 105, 107, 112, 126, 130, 147, 150, 152, 159, 163, 164, 173, 180, "…", 636, 636, 644, 674, 676], "ζ = 1/4": [120, 120, 136, 137, 138, 138, 143, 143, 150, 150, 156, 156, 186, 186, 192, 192, 202, 202, 208, 208, 220, 220, "…", 618, 618, 651, 651, 665, 665]}}, "density_of_states": {"bin_width_cm-1": 40, "percent_of_modes": [0, 0, 1, 4, 5, 5, 9, 10, 8, 12, 15, 10, 6, 5, 6, 3, 2, 0]}, "mean_frequency_cm-1": 381, "mean_frequency_by_element_cm-1": {"Cu": 204, "Mg": 346, "O": 437}, "debye_temperature_of_the_mean_frequency_K": 731, "widest_gap_cm-1": 0, "zero_point_energy_meV_per_atom": 70.8, "vibrational_free_energy_meV_per_atom": {"50 K": 71, "100 K": 70, "200 K": 65, "298 K": 53, "600 K": -19, "1000 K": -170}, "vibrational_entropy_J_per_K_mol_atoms": {"50 K": 0.3, "100 K": 1.9, "200 K": 8.4, "298 K": 15.0, "600 K": 29.9, "1000 K": 42.0}, "isochoric_heat_capacity_J_per_K_mol_atoms": {"50 K": 0.8, "100 K": 5.0, "200 K": 14.0, "298 K": 18.7, "600 K": 23.1, "1000 K": 24.3}, "isochoric_specific_heat_at_298_K_J_per_g_K": 0.809, "mean_on_site_force_constant_N_per_m": {"Cu": 190, "Mg": 189, "O": 192}, "rms_displacement_along_one_axis_at_298_K_Å": {"Cu": 0.066, "Mg": 0.065, "O": 0.066}, "rms_displacement_along_one_axis_at_0_K_Å": {"Cu": 0.039, "Mg": 0.047, "O": 0.052}, "rms_displacement_by_axis_at_298_K_Å": {"Cu": {"a": 0.063, "b": 0.063, "c": 0.071}, "Mg": {"a": 0.066, "b": 0.063, "c": 0.066}, "O": {"a": 0.066, "b": 0.065, "c": 0.067}}}, "ground_state": {"method": "r²SCAN", "program": "dft", "energy_above_hull_meV_per_atom": 29, "magnetic_order": "antiferromagnetic"}, "notes_on_the_results": {"notes": ["At Γ the optical modes are at 78, 79, 97, 101, 136 (×2), 149, 154, 157, 157, 169, 170, 184, 190, 191, 192, 193, 193, 232, 232, 238, 238, 250, 253, 257, 263, 264, 264, 265, 270, 271, 274, 275, 282, 283, 285, 286, 287, 288, 290, 290, 292, 293, 296, 299, 304, 304, 307, 311, 314, 315, 315, 320, 326, 326, 329, 335, 344, 348, 348, 356, 358, 359, 364, 365, 367, 368, 368, 374, 375, 383, 384, 385, 388, 395, 396, 399, 400, 401, 403, 404, 404, 405, 406, 408, 409, 409, 412, 414, 417, 422, 424, 424, 425, 428, 428, 429, 432, 433, 434, 436, 437, 437, 440, 441, 442, 452, 462, 463, 463, 464, 464, 469, 471, 473, 476, 480, 482, 485, 485, 487, 488, 489, 490, 490, 500, 505, 514, 519, 520, 535, 540, 541, 542, 551, 551, 557, 558, 563, 563, 569, 576, 577, 582, 583, 586, 588, 594, 602, 652, 653, 684 and 692 cm⁻¹. That is without the field of a longitudinal wave, with which the highest is 694 cm⁻¹.", "On the zone's boundary, where a wave doubles the cell, the lowest mode at each point is 40 cm⁻¹ at q = (1, 0, 0), 120 cm⁻¹ at q = (0, 0, 1/4), 125 cm⁻¹ at q = (1, 0, −1/4), 132 cm⁻¹ at q = (1/2, 1/2, 0) and 147 cm⁻¹ at q = (1/2, 1/2, −1/4). The softest has 39% of its kinetic energy on Mg, 32% on O and 29% on Cu, and moves the atoms mostly along c.", "The spectrum has no gap wider than 6 cm⁻¹.", "The forces are those of its calculated antiferromagnetic order at 0 K.", "The dispersion's lines are in the reciprocal axes of the conventional cell, and run from Γ up to the wave that doubles the cell in which modes are counted, so each point also has the modes that are folded onto it. A point with * is interpolated, which is least sure for the lowest branches, and can make a real mode imaginary. At ζ = 0 the longitudinal modes have their shift for that direction. On a superlattice under 10 Å across, a low mode with * can be off by half or more, as one was in our test of HfVGe. The moments make some equivalent directions unlike. Each line is only one of those, and its indices don't say which. Only the lowest and the highest modes are listed, and … stands for the rest.", "The remaining notes are on the crystal's structure and ground state.", "The crystal's relaxation began in space group Immm with 26 atoms in the primitive cell, and didn't keep that symmetry.", "Against the structure on which the magnetic orders were first compared, the lowest one's relaxation strains the crystal by up to 3.4% and shifts atoms by up to 0.27 Å.", "Without a U, the gap in r²SCAN of a compound with moments on an open d shell can be several times too narrow."]}, "run_times": {"this_property": ["r²SCAN single point, 689 runs (spin-polarised): from 95 s (104 atoms, 48 k-points) to 23 min (208 atoms, 24 k-points) on 16 vCPUs, summing to 71 h.", "r²SCAN single point, 14 runs (208 atoms, 24 k-points, spin-polarised): 2.6 to 4.8 min each on 32 vCPUs, summing to 50 min.", "PBEsol+U single point, 3 runs (104 atoms, spin-polarised): from 33 s (12 k-points) to 2.2 min (40 k-points) on 16 vCPUs, summing to 3.9 min.", "PBEsol+U search for the lowest filling of the orbitals (104 atoms, 4 k-points, spin-polarised, light settings): 1.8 min on 16 vCPUs (AMD EPYC).", "PBEsol+U relaxation (104 atoms, 12 k-points, spin-polarised, 6 steps): 62 s on 16 vCPUs (AMD EPYC).", "PBEsol+U single point with band energies, 2 runs (104 atoms, 40 k-points, spin-polarised): 3.4 min (bands at 38 k-points) and 4.0 min (bands at 60 k-points) on 16 vCPUs (AMD EPYC).", "PBEsol+U DFPT permittivity and Born charges with their ground state (104 atoms, 24 k-points, further k-points of its own for the field's response, spin-polarised): 23 min on 16 vCPUs (AMD EPYC).", "phonopy, phonon spectrum and thermal properties from given force constants (52 atoms): 27 s on 4 vCPUs (AMD EPYC).", "phonopy, phonon density of states from given force constants (52 atoms): 8 s on 4 vCPUs (AMD EPYC).", "phonopy, phonon dispersion from given force constants (52 atoms): 2 s on 4 vCPUs (AMD EPYC).", "Together these used 1171 vCPU-hours."]}}